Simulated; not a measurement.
{"step": "CH3NC(C)O* → CH3NCO* + C*", "face": "Ru(10-11)", "about": "Part of a network of reactions for the thermal atomic layer deposition of Ru on itself. The slab was cut from the crystal at rev-vdW-DF2's lattice (a = 2.711, c = 4.276 Å), and is 6.5 Å thick, with its lowest 50% of atoms held. In rev-vdW-DF2 its surface energy is 10% above that of the lowest face that was tried, (0001). In rev-vdW-DF2's tests of this slab with Cl, CO and an adatom, a finer k-mesh than the energies' moved an energy of adsorption by up to 0.02 eV (1.0%), a wider cell (where the site was the same) by 0.008 eV (0.4%), and more held layers by 0.09 eV (4.8%), where the percentages are of those energies' mean size.", "method": "Plane-wave PAW DFT in our DFT code. rev-vdW-DF2 made the structures and vibrations, from starts that learned potentials proposed, and r²SCAN+rVV10, optB88-vdW and RPBE are single points on those structures. optB88-vdW is close kin to rev-vdW-DF2, so their agreement shows little, and RPBE has no dispersion, so it binds large fragments too weakly. A star marks what is adsorbed. Each fragment is alone in its cell on a clean face, where a film that grows is crowded and rough. Energies are electronic, with no zero-point energy unless they say so. The slab is Ru56, with its lowest 28 atoms held, in a cell of 0.93 nm² by 25 Å, with a dipole correction. Its k-mesh is 2×2 shifted for structures and 3×3 for energies, which are extrapolated from a Gaussian smearing of 0.2 eV. Each energy had a search for lower electronic states. rev-vdW-DF2's also tested for a magnet, and the other methods have spin only where it found one. Wavenumbers are with the slab held still, so by the reduced mass the stretch of a bond to one of its atoms is too low, by up to about half where that atom is much the lighter. Reactants and products are each at their lowest found, and apart, from runs that aren't among those timed here. Atoms count as bonded within 1.22 times the sum of their covalent radii plus 0.1 Å, and hollows of different stacking aren't told apart.", "search": "The learned potential PET-MAD began 18 scans and 40 guesses with the bonds half made, and refined the lowest, which it also tried at 24 other places. Another learned potential climbed from 32 copies of the lowest tops. DFT tried 2 of the lowest paths, and a lower one may exist. Moves between sites and conformers are taken to be faster than the step. One calculator jumped between all these structures, which is the likely cause of any warning on its trajectory's energy.", "known_errors": ["Against 15 barriers of small molecules on Ru, Rh, Ir and NiAl, derived from measurements (three are those of functionals that match molecular beams, one of them RPBE), the mean absolute error was 0.41 eV (46% of the mean size) in rev-vdW-DF2, 0.50 (55%) in r²SCAN+rVV10, 0.35 (39%) in optB88-vdW and 0.16 (18%) in RPBE. On average rev-vdW-DF2 put the 7 from the gas 0.56 eV (77%) too low, the 5 splittings on the surface 0.29 eV (31%) too low and the 3 recombinations 0.28 eV (22%) too high. In rev-vdW-DF2, 29 differences between them of over 0.2 eV (0.87 on average) were 58% off, and 86% had the right sign. So rev-vdW-DF2 missed our pass mark (0.2 eV and 25%, with differences under 50% off and 85% right in sign). RPBE met it. Trends between faces are barely tested. No measured case had a halogen, a precursor or a large ligand, or was on Mo or a silicide.", "A random 162 steps were searched again on PET-MAD alone, about three times as hard and from another seed. In rev-vdW-DF2 its top was over 0.1 eV lower (about 14% of a typical barrier) in 24, and that much higher in 11. Only 10 of the lower ones were converged saddles that lead to the products, and those were at most 0.5 eV lower.", "As a test of the program alone, VASP made r²SCAN+rVV10 single points on the same structures for 1099 steps of smaller fragments without spin. Its barriers differed from our DFT code's by a mean 0.004 eV (0.6% of their mean size), and by at most 0.03."], "outcome": "The top is a saddle that was converged on DFT's forces, with a negative curvature along its mode. DFT relaxations from its two sides gave the structures before and after it. Those could stop at 0.05 eV/Å, so either may be a shelf and no true minimum.", "top_above_the_reactants_eV": {"rev-vdW-DF2": 0.61, "r²SCAN+rVV10": 0.62, "optB88-vdW": 0.66, "RPBE": 0.66, "range": "0.05 eV, 8% of their mean size (0.05 eV without RPBE)"}, "reaction_energy_eV": {"rev-vdW-DF2": -0.66, "r²SCAN+rVV10": -0.73, "optB88-vdW": -0.62, "RPBE": -0.56, "range": "0.17 eV, 26% of their mean size (0.11 eV without RPBE)", "signs": "agree"}, "rates": {"about": "By transition-state theory, at kT/h over the highest in free energy of the top and the two sides, with no tunnelling, diffusion or count of equivalent paths. Where two fragments meet, a constant is per site, and is to be multiplied by both coverages. The adsorbate's atoms vibrate harmonically on a rigid slab, with imaginary modes and those under 50 cm⁻¹ raised to that, which understates the entropy of what is loosely bound.", "°C": [200, 300, 400], "forward": {"rev-vdW-DF2_zero_point_change_to_the_top_eV": -0.05, "rev-vdW-DF2_prefactor_over_the_top_at_300_°C_per_s": "7.5e+12", "log10_rate_constant_per_s": {"rev-vdW-DF2": [6.9, 8.0, 8.8], "r²SCAN+rVV10": [6.8, 7.9, 8.7], "optB88-vdW": [6.3, 7.5, 8.4], "RPBE": [6.4, 7.6, 8.4], "range": [0.6, 0.5, 0.4], "range_without_RPBE": [0.6, 0.5, 0.4]}}, "backward": {"rev-vdW-DF2_zero_point_change_to_the_top_eV": -0.01, "rev-vdW-DF2_prefactor_over_the_top_at_300_°C_per_s": "3.2e+12", "log10_rate_constant_per_s": {"rev-vdW-DF2": [-0.9, 1.5, 3.1], "r²SCAN+rVV10": [-1.8, 0.7, 2.5], "optB88-vdW": [-1.0, 1.3, 3.0], "RPBE": [-0.4, 1.9, 3.5], "range": [1.4, 1.2, 1.0], "range_without_RPBE": [0.9, 0.8, 0.6]}}}, "in_rev-vdW-DF2": {"apart": {"CH3NC(C)O*": "C to 4 Ru; N to 2 Ru", "CH3NCO*": "N to 2 Ru; C to 2 Ru", "C*": "C to 5 Ru"}, "along_the_path": {"before": {"eV_against_the_top_on_the_structures_mesh": -0.61, "parting_C1–C2_Å": 1.5, "bonded": "C to 4 Ru; N to 2 Ru"}, "top": {"eV_against_the_top_on_the_structures_mesh": 0.0, "parting_C1–C2_Å": 1.85, "bonded": "C to 4 Ru; C to 1 Ru; N to 2 Ru"}, "after": {"eV_against_the_top_on_the_structures_mesh": -0.61, "parting_C1–C2_Å": 2.68, "bonded": "C to 5 Ru; C to 2 Ru; N to 2 Ru"}}, "at_the_top": {"bonds_to_the_slab_Å": {"C1–Ru(s)": [2.02, 2.04, 2.06, 2.14], "C2–Ru(s)": [2.25], "N4–Ru(s)": [2.11, 2.13]}, "own_bonds_Å": {"C1–C2": 1.85, "C2–O3": 1.21, "C2–N4": 1.43, "N4–C5": 1.47, "C5–H6": 1.1, "C5–H7": 1.1, "C5–H8": 1.1}, "bader_charge_e": -1.11, "bader_charges_e": {"C1": -0.68, "C2": 1.22, "O3": -1.08, "N4": -0.98, "C5": 0.31, "H6": 0.04, "H7": 0.01, "H8": 0.05}, "work_function_eV": {"clean": 5.2, "with_it": 5.14}, "d_band_centre_of_the_bonded_atoms_when_clean_eV": -1.38, "largest_move_of_a_slab_atom_Å": 0.1, "wavenumbers_cm-1": "466i 108 117 128 171 240 278 321 357 431 517 573 705 797 1061 1070 1121 1382 1387 1422 1659 2897 2977 3008", "structure_Å": "C1 0.00 0.00 0.59; C2 1.34 -0.38 1.81; O3 1.11 -0.92 2.86; N4 2.23 0.71 1.57; C5 2.67 1.44 2.77; H6 1.79 1.81 3.32; H7 3.30 2.29 2.48; H8 3.25 0.78 3.43; Ru(s) 1.34 1.46 -0.21; Ru(s) 1.31 -1.33 -0.23; Ru(s) -1.38 1.44 0.05; Ru(s) -1.41 -1.34 0.02; Ru(s) 3.55 0.08 0.05"}}, "run_times": ["a search for a fragment's poses with the learned potential PET-MAD (64 atoms): 648 s on 16 vCPUs (Intel Xeon).", "a search for a step's saddles with the learned potential PET-MAD (64 atoms): 613 s on 16 vCPUs (AMD EPYC).", "rev-vdW-DF2 search for a saddle and its ends in our DFT code, with the learned potential PET-MAD choosing the steps (64 atoms): 494 s on 16 vCPUs (AMD EPYC).", "rev-vdW-DF2 relaxation of a slab in our DFT code (56 atoms): 27 s on 16 vCPUs (AMD EPYC).", "rev-vdW-DF2 single point on a slab in our DFT code, with a search for lower electronic states, 3 runs (56 to 64 atoms): 19 to 390 s each on 16 vCPUs (AMD EPYC, Intel Xeon).", "r²SCAN+rVV10 single point on a slab in our DFT code, with a search for lower electronic states, 2 runs (56 to 64 atoms): 107 to 151 s each on 16 vCPUs (AMD EPYC).", "optB88-vdW single point on a slab in our DFT code, with a search for lower electronic states, 2 runs (56 to 64 atoms): 68 to 184 s each on 16 vCPUs (Intel Xeon).", "RPBE single point on a slab in our DFT code, with a search for lower electronic states, 2 runs (56 to 64 atoms): 29 to 47 s each on 16 vCPUs (AMD EPYC).", "searches for saddles and their ends with a learned potential, and not DFT (64 atoms): 26 s on one shared H100.", "rev-vdW-DF2 force constants of an adsorbate by finite differences in our DFT code, 2 runs (64 atoms): 705 to 718 s each on 16 vCPUs (Intel Xeon)."]}